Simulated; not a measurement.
{"formula": "Mg2CoIr5B2", "space_group": "P4/mbm", "property": "Raman spectrum", "method": {"name": "harmonic modes at Γ, from force constants by displacements in r²SCAN", "program": "The DFT code, with our own scripts for the modes and their symmetries", "known_error": "In our tests on 8 metals, half of 23 measured Raman lines were met within 2.1%, but three were 13 to 15% off."}, "notes": ["Only a few kinds of bond are examined in naming a mode's motion, so it may also stretch others.", "The lines' areas aren't calculated.", "Scattering by magnons is left out.", "The k-points can move a metal's low modes far: in our tests a denser mesh raised one by half in one metal, and made a large imaginary one real in another.", "The values leave out spin–orbit coupling.", "The remaining notes are on the crystal's structure and ground state.", "r²SCAN can give a metal moments that are too large, or that the real one lacks, and can choose the wrong order."], "caution": "Some of these results are doubtful; see the notes after them.", "values": {"lines_allowed_by_symmetry": 16, "strongest_line_cm-1": null, "strongest_line_percent_of_area": null, "strongest_line_efficiency_1e-9_per_cm_per_sr": null, "total_efficiency_1e-9_per_cm_per_sr": null, "lines": [{"frequency_cm-1": 44, "symmetry": "B1g", "kinetic_energy_and_motion": "Ir 88%"}, {"frequency_cm-1": 83, "symmetry": "Eg", "kinetic_energy_and_motion": "Ir 97%"}, {"frequency_cm-1": 98, "symmetry": "A1g", "kinetic_energy_and_motion": "Ir 98%"}, {"frequency_cm-1": 98, "symmetry": "Eg", "kinetic_energy_and_motion": "Ir 100%"}, {"frequency_cm-1": 100, "symmetry": "B2g", "kinetic_energy_and_motion": "Ir 99%"}, {"frequency_cm-1": 137, "symmetry": "B1g", "kinetic_energy_and_motion": "Ir 97%"}, {"frequency_cm-1": 180, "symmetry": "B2g", "kinetic_energy_and_motion": "Ir 99%"}, {"frequency_cm-1": 193, "symmetry": "A1g", "kinetic_energy_and_motion": "Ir 99%"}, {"frequency_cm-1": 208, "symmetry": "B1g", "kinetic_energy_and_motion": "Mg 88%"}, {"frequency_cm-1": 219, "symmetry": "Eg", "kinetic_energy_and_motion": "Mg 97%"}, {"frequency_cm-1": 296, "symmetry": "A1g", "kinetic_energy_and_motion": "Mg 95%"}, {"frequency_cm-1": 319, "symmetry": "B2g", "kinetic_energy_and_motion": "Mg 99%"}, {"frequency_cm-1": 526, "symmetry": "B1g", "kinetic_energy_and_motion": "B 98%; stretches Ir–B"}, {"frequency_cm-1": 575, "symmetry": "B2g", "kinetic_energy_and_motion": "B 99%; stretches Ir–B"}, {"frequency_cm-1": 588, "symmetry": "A1g", "kinetic_energy_and_motion": "B 96%; stretches Ir–B"}, {"frequency_cm-1": 590, "symmetry": "Eg", "kinetic_energy_and_motion": "B 99%; stretches Ir–B"}], "optical_modes_by_where_symmetry_allows_them": {"Raman": "4A1g + 4B1g + 4B2g + 4Eg", "infrared": "4A2u + 11Eu", "neither Raman nor infrared": "2A1u + 4A2g + 4B1u + B2u"}}, "structure": {"cell": {"a": 9.376, "c": 2.908}, "sites": [["Mg", "4g", 0.1764, 0.6764, 0], ["Co", "2a", 0, 0, 0], ["Ir", "2c", 0, 0.5, 0.5], ["Ir", "8j", 0.0713, 0.2144, 0.5], ["B", "4g", 0.3735, 0.8735, 0]], "relaxed_in": "r²SCAN", "starting_structure": "a calculated one from the Materials Project"}, "ground_state": {"method": "r²SCAN", "program": "dft", "energy_above_hull_meV_per_atom": 0, "magnetic_order": "antiferromagnetic"}, "notes_on_the_results": {"notes": ["In r²SCAN the crystal has no gap, so any laser would be in resonance.", "A separate calculation of its harmonic spectrum, by frozen waves, found no imaginary mode at its own wavevectors."]}, "run_times": {"this_property": ["r²SCAN finite-difference Γ-point phonons with their ground state (40 atoms, 180 k-points, spin-polarised): 4.7 h on 16 vCPUs (Intel Xeon)."]}}